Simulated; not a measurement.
{"formula": "BiCoRuO6", "space_group": "P312", "property": "phonon spectrum", "method": {"name": "harmonic phonons by finite displacements in r²SCAN+U", "program": "The DFT code for the forces and phonopy 4.13 for the interpolation, with our own scripts for the force constants and sums", "known_error": "In our tests on crystals that r²SCAN makes magnetic metals, the highest optical frequency at Γ, without any longitudinal shift, was typically 4% from the measured one and at worst 19% (12 crystals), but it gave a stable ferromagnet (hcp Co) a large imaginary mode in two programs."}, "notes": ["The force constants are from frozen waves at 4 distinct wavevectors, on a superlattice that is at least 9 Å across.", "The electrons are smeared by 0.15 eV, which weakens any anomaly that comes from the Fermi surface.", "On a superlattice under 10 Å across the displacements may be off by 5% or more, since it has few of the long waves on which they rest.", "The sums over the modes are given whether or not the crystal survives to each temperature, and leave out anharmonicity, thermal expansion, the electrons' part and the spins' part.", "The k-points can move a metal's low modes far: in our tests a denser mesh raised one by half in one metal, and made a large imaginary one real in another.", "The spectrum is that of this magnetic state, and weak moments that the real metal lacks could hide an instability.", "An instability that the Fermi surface causes between the calculated wavevectors could be missed, as could a weak one to a uniform strain.", "The Debye temperature is that of a Debye spectrum with the same mean frequency, and can lie far from the usual one, which rests on the sound waves.", "The dispersion's lines are in the reciprocal axes of the conventional cell, and run from Γ up to the wave that doubles the primitive cell. A point with * is interpolated, which is least sure for the lowest branches, and can make a real mode imaginary. On a superlattice under 10 Å across, a low mode with * can be off by half or more, as one was in our test of HfVGe.", "The vibrations are calculated without spin–orbit coupling, which can shift them with such heavy atoms.", "The remaining notes are on the crystal's structure and ground state.", "The magnetic orders were compared without spin–orbit coupling, which is strong on Ru, and can change which is lowest.", "r²SCAN+U can choose the wrong magnetic order, or give one to a crystal that really has none."], "caution": "Some of these results are doubtful; see the notes after them.", "structure": {"cell": {"a": 5.029, "c": 4.772}, "sites": [["Bi", "1a", 0, 0, 0], ["Co", "1d", "1/3", "2/3", 0.5], ["Ru", "1f", "2/3", "1/3", 0.5], ["O", "6l", 0.0054, 0.3737, 0.2796]], "relaxed_in": "r²SCAN+U (U = 2.3 eV on Co)", "starting_structure": "a calculated one from the Alexandria database"}, "values": {"has_imaginary_modes": false, "highest_frequency_cm-1": 650, "optical_frequencies_at_gamma_cm-1": [90, 130, 130, 199, 223, 245, 245, 309, 309, 355, 355, 366, 449, 449, 488, 527, 544, 544, 547, 547, 556, 598, 598, 650], "frequencies_at_zone_boundary_cm-1": {"L": [56, 84, 96, 104, 152, 160, 209, 230, 231, 256, 280, 296, 316, 369, 372, 460, 482, 505, 526, 529, 534, 563, 564, 576, 587, 600, 625], "M": [73, 89, 96, 97, 121, 157, 216, 233, 247, 283, 289, 300, 303, 347, 362, 467, 503, 518, 519, 520, 542, 543, 551, 563, 570, 616, 641], "A": [82, 82, 108, 112, 112, 127, 199, 199, 237, 269, 297, 336, 336, 367, 367, 485, 501, 501, 525, 530, 530, 559, 559, 568, 568, 573, 623]}, "dispersion_cm-1": {"(ζ, 0, 0)": {"ζ = 0": [0, 0, 0, 90, 130, 130, 199, 223, 245, 245, 309, 309, 355, 355, 366, 449, 449, 488, 527, 544, 544, 547, 547, 556, 598, 598, 650], "ζ = 1/4*": [50, 60, 90, 91, 128, 159, 190, 219, 245, 268, 306, 306, 332, 345, 362, 459, 475, 492, 527, 531, 541, 550, 550, 566, 586, 602, 648], "ζ = 1/2": [73, 89, 96, 97, 121, 157, 216, 233, 247, 283, 289, 300, 303, 347, 362, 467, 503, 518, 519, 520, 542, 543, 551, 563, 570, 616, 641]}, "(ζ, ζ, 0)": {"ζ = 0": [0, 0, 0, 90, 130, 130, 199, 223, 245, 245, 309, 309, 355, 355, 366, 449, 449, 488, 527, 544, 544, 547, 547, 556, 598, 598, 650], "ζ = 1/3*": [74, 95, 96, 118, 128, 170, 191, 219, 240, 289, 290, 320, 320, 325, 362, 486, 494, 504, 514, 530, 542, 546, 552, 553, 580, 614, 640], "ζ = 1/2": [73, 89, 96, 97, 121, 157, 216, 233, 247, 283, 289, 300, 303, 347, 362, 467, 503, 518, 519, 520, 542, 543, 551, 563, 570, 616, 641]}, "(0, 0, ζ)": {"ζ = 0": [0, 0, 0, 90, 130, 130, 199, 223, 245, 245, 309, 309, 355, 355, 366, 449, 449, 488, 527, 544, 544, 547, 547, 556, 598, 598, 650], "ζ = 1/4*": [53, 56, 71, 118, 123, 124, 217, 220, 221, 230, 316, 334, 345, 361, 363, 454, 485, 490, 529, 533, 541, 553, 555, 556, 583, 589, 639], "ζ = 1/2": [82, 82, 108, 112, 112, 127, 199, 199, 237, 269, 297, 336, 336, 367, 367, 485, 501, 501, 525, 530, 530, 559, 559, 568, 568, 573, 623]}}, "density_of_states": {"bin_width_cm-1": 40, "percent_of_modes": [0, 5, 9, 6, 5, 7, 5, 9, 6, 4, 0, 4, 9, 16, 10, 5, 1]}, "mean_frequency_cm-1": 361, "mean_frequency_by_element_cm-1": {"Bi": 94, "Co": 326, "Ru": 260, "O": 428}, "debye_temperature_of_the_mean_frequency_K": 692, "widest_gap_cm-1": 63, "branch_groups": [{"branches": 15, "range_cm-1": [0, 381], "kinetic_energy_percent": {"O": 49, "Bi": 20, "Ru": 17, "Co": 14}}, {"branches": 12, "range_cm-1": [444, 650], "kinetic_energy_percent": {"O": 88}}], "zero_point_energy_meV_per_atom": 67.1, "vibrational_free_energy_meV_per_atom": {"50 K": 67, "100 K": 65, "200 K": 56, "298 K": 40, "600 K": -45, "1000 K": -214}, "vibrational_entropy_J_per_K_mol_atoms": {"50 K": 1.5, "100 K": 4.9, "200 K": 12.5, "298 K": 19.2, "600 K": 34.2, "1000 K": 46.3}, "isochoric_heat_capacity_J_per_K_mol_atoms": {"50 K": 3.1, "100 K": 7.4, "200 K": 14.7, "298 K": 18.9, "600 K": 23.1, "1000 K": 24.3}, "isochoric_specific_heat_at_298_K_J_per_g_K": 0.366, "mean_on_site_force_constant_N_per_m": {"Bi": 135, "Co": 447, "Ru": 534, "O": 196}, "rms_displacement_along_one_axis_at_298_K_Å": {"Bi": 0.074, "Co": 0.059, "Ru": 0.058, "O": 0.082}, "rms_displacement_along_one_axis_at_0_K_Å": {"Bi": 0.031, "Co": 0.035, "Ru": 0.03, "O": 0.056}, "rms_displacement_by_axis_at_298_K_Å": {"Bi": {"c": 0.072, "perpendicular to c": 0.074}, "Co": {"c": 0.068, "perpendicular to c": 0.055}, "Ru": {"c": 0.066, "perpendicular to c": 0.054}, "O": {"c": 0.089, "perpendicular to c": 0.078}}}, "ground_state": {"method": "r²SCAN+U", "program": "dft", "energy_above_hull_meV_per_atom": 9, "magnetic_order": "ferromagnetic"}, "notes_on_the_results": {"notes": ["The zone's boundary is listed only where a wave doubles the cell. The softest mode there has 73% of its kinetic energy on Bi and 14% on Ru, and moves the atoms mostly perpendicular to c. Bi moves furthest.", "It's calculated as a metal, without LO–TO splitting, so if the real crystal has a gap, the top of each band of modes may be too low.", "The forces are those of its calculated ferromagnetic order at 0 K.", "The remaining notes are on the crystal's structure and ground state.", "The crystal comes out as a metal with its U, which suits insulators: a U favours moments, and an order of charges or orbitals that would open a gap can be missed."]}, "run_times": {"this_property": ["r²SCAN+U single point (9 atoms, 768 k-points, spin-polarised): 47 s on 4 vCPUs (AMD EPYC).", "r²SCAN+U single point, 46 runs (spin-polarised): from 54 s (9 atoms, 768 k-points) to 3.0 min (18 atoms, 384 k-points) on 16 vCPUs, summing to 83 min.", "phonopy, phonon spectrum and thermal properties from given force constants (9 atoms): 2 s on 4 vCPUs (AMD EPYC).", "phonopy, phonon density of states from given force constants (9 atoms): 2 s on 4 vCPUs (AMD EPYC).", "phonopy, phonon dispersion from given force constants (9 atoms): 2 s on 4 vCPUs (AMD EPYC).", "Together these used 22 vCPU-hours."]}}